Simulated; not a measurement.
{"formula": "C9H21CuIN3", "space_group": "P-1", "property": "Bader charges", "method": {"name": "r²SCAN+rVV10, with Bader's analysis of the density", "program": "our DFT code", "known_error": "In our tests on over 100 crystals, our DFT code's and VASP's mean charges of an element differed by 0.01 e in the median, and by about 0.3 e at most, in perchlorates, where our DFT code's match a calculation with all the electrons."}, "notes": ["Sites are numbered by element in the order of the structure's list, and are given only where an element's atoms differ by 0.05 e or more.", "A Bader charge is not an oxidation state: in a salt it's usually smaller, and in an alloy it also counts how the atoms share the space.", "Our own script averages the atoms' charges, and gives any maximum of the density on a bond between two like atoms of a non-metal or metalloid to those atoms.", "The values leave out spin–orbit coupling.", "The remaining notes are on the crystal's structure and ground state.", "r²SCAN binds monovalent Cu in halides too weakly against divalent Cu and the metal, by 0.3 to 0.5 eV for each Cu atom in our tests against measurement. So it makes the real CuCl, CuBr and CuI unstable, and halides with less Cu too stable.", "r²SCAN+rVV10 puts Cu's and Ag's filled d levels too high, so such a compound's gap is typically 0.6 to 1.1 eV too narrow, and can close."], "structure": {"cell": {"a": 8.033, "b": 8.789, "c": 10.485, "alpha": 105.99, "beta": 97.24, "gamma": 112.32}, "sites": [["N", "2i", 0.0259, 0.1697, 0.3045], ["N", "2i", 0.1314, 0.1407, 0.7749], ["N", "2i", 0.2897, 0.9793, 0.8139], ["H", "2i", 0.0056, 0.166, 1.0025], ["H", "2i", 0.0395, 0.6911, 0.0734], ["H", "2i", 0.0231, 0.1423, 0.7153], ["H", "2i", 0.1303, 0.3966, 0.0853], ["H", "2i", 0.1558, 0.0735, 0.5075], ["H", "2i", 0.1997, 0.0408, 0.2713], ["H", "2i", 0.1735, 0.7575, 0.8689], ["H", "2i", 0.2038, 0.4749, 0.8133], ["H", "2i", 0.2747, 0.7235, 0.7287], ["H", "2i", 0.2658, 0.3046, 0.5546], ["H", "2i", 0.327, 0.2955, 0.2006], ["H", "2i", 0.3217, 0.2662, 0.9645], ["H", "2i", 0.3634, 0.4406, 0.3675], ["H", "2i", 0.3634, 0.5711, 0.9772], ["H", "2i", 0.3944, 0.1805, 0.5133], ["H", "2i", 0.4198, 0.4628, 0.8312], ["H", "2i", 0.4203, 0.8526, 0.8968], ["H", "2i", 0.481, 0.0095, 0.6911], ["H", "2i", 0.4924, 0.3155, 0.3412], ["H", "2i", 0.4204, 0.87, 0.13], ["H", "2i", 0.4507, 0.1999, 0.768], ["Cu", "2i", 0.0162, 0.3848, 0.4165], ["C", "2i", 0.0695, 0.2903, 0.9852], ["C", "2i", 0.1235, 0.9783, 0.7588], ["C", "2i", 0.2074, 0.1657, 0.3375], ["C", "2i", 0.2163, 0.2885, 0.9062], ["C", "2i", 0.2588, 0.1813, 0.4869], ["C", "2i", 0.288, 0.8194, 0.8274], ["C", "2i", 0.3072, 0.4597, 0.8805], ["C", "2i", 0.3564, 0.3132, 0.3096], ["C", "2i", 0.4596, 0.0861, 0.7843], ["I", "2i", 0.1731, 0.6884, 0.4024]], "relaxed_in": "r²SCAN+rVV10", "starting_structure": "a measured one from the Crystallography Open Database"}, "values": {"mean_charges_e": {"N": -1.24, "H": 0.04, "Cu": 0.45, "C": 0.33, "I": -0.48}, "charges_of_unlike_sites_e": {"N1": -1.28, "N2": -1.23, "N3": -1.22, "H1": 0.01, "H2": 0.01, "H3": 0.42, "H4": 0.03, "H5": 0.01, "H6": -0.01, "H7": 0.05, "H8": 0.03, "H9": 0.01, "H10": 0.0, "H11": -0.01, "H12": 0.02, "H13": 0.02, "H14": 0.0, "H15": 0.02, "H16": 0.01, "H17": 0.02, "H18": 0.03, "H19": 0.01, "H20": 0.01, "H21": 0.06, "C1": -0.04, "C2": 1.66, "C3": 0.39, "C4": 0.4, "C5": -0.03, "C6": 0.34, "C7": -0.02, "C8": -0.02, "C9": 0.33}, "mean_basin_volumes_Å3": {"N": 11.8, "H": 6.7, "Cu": 15.4, "C": 8.3, "I": 47.1}}, "ground_state": {"method": "r²SCAN+rVV10", "program": "our DFT code", "energy_above_hull_meV_per_atom": 108, "magnetic_order": "none"}, "notes_on_the_results": {"notes": ["The remaining notes are on the crystal's structure and ground state.", "Its volume ends 7% smaller than in the measured structure from which it began. The calculation leaves out thermal and zero-point expansion."]}, "run_times": {"this_property": ["Our DFT code, r²SCAN+rVV10 single point with Bader charges (70 atoms, 75 k-points): 78 s on 16 vCPUs (Intel Xeon)."]}}